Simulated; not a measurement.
{"formula": "Ca7Au3", "space_group": "Pbca", "property": "Bader charges", "method": {"name": "r²SCAN, with Bader's analysis of the density", "program": "our DFT code", "known_error": "In our tests on over 100 crystals, our DFT code's and VASP's mean charges of an element differed by 0.01 e in the median, and by about 0.3 e at most, in perchlorates, where our DFT code's match a calculation with all the electrons."}, "notes": ["Sites are numbered by element in the order of the structure's list, and are given only where an element's atoms differ by 0.05 e or more.", "A Bader charge is not an oxidation state: in a salt it's usually smaller, and in an alloy it also counts how the atoms share the space.", "Our own script averages the atoms' charges, and gives any maximum of the density on a bond between two like atoms of a non-metal or metalloid to those atoms.", "Electrons between the atoms, as in an electride, count as an atom's unless the density has a maximum there.", "The values leave out spin–orbit coupling."], "structure": {"cell": {"a": 6.728, "b": 20.609, "c": 18.022}, "sites": [["Ca", "8c", 0.0417, 0.2157, 0.1846], ["Ca", "8c", 0.0444, 0.125, 0.3746], ["Ca", "8c", 0.0599, 0.0294, 0.1891], ["Ca", "8c", 0.2149, 0.2157, 0.9778], ["Ca", "8c", 0.2408, 0.1275, 0.5823], ["Ca", "8c", 0.2509, 0.6271, 0.7873], ["Ca", "8c", 0.248, 0.0274, 0.9776], ["Au", "8c", 0.0262, 0.0207, 0.656], ["Au", "8c", 0.039, 0.7316, 0.6613], ["Au", "8c", 0.0386, 0.6164, 0.4401]], "relaxed_in": "r²SCAN", "starting_structure": "a measured one from the Crystallography Open Database"}, "values": {"mean_charges_e": {"Ca": 1.17, "Au": -2.72}, "charges_of_unlike_sites_e": {"Ca1": 1.21, "Ca2": 1.24, "Ca3": 1.19, "Ca4": 0.82, "Ca5": 1.22, "Ca6": 1.24, "Ca7": 1.24, "Au1": -2.74, "Au2": -2.68, "Au3": -2.74}, "mean_basin_volumes_Å3": {"Ca": 20.1, "Au": 57.3}}, "ground_state": {"method": "r²SCAN", "program": "our DFT code", "energy_above_hull_meV_per_atom": 0, "magnetic_order": "none"}, "run_times": {"this_property": ["Our DFT code, r²SCAN single point with Bader charges (80 atoms, 40 k-points): 3.6 min on 16 vCPUs (AMD EPYC)."]}}